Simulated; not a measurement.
{"series": "Reduction of M(V) with 5 × fluoride, at a net charge of 0, to M(IV), with no proton", "what_changes": "the element M", "about": "These values are gathered from the members' own records, and the series may have further members that aren't given here. A pair of members is compared in the methods that have both. The methods disagree on it if two put it in opposite orders, each by more than any stated margin, and it's otherwise too close to tell if one is within that margin. Signs are counted likewise. A percentage is null where the mean size is within the margin. Agreement between methods doesn't show that they're right.", "quantities": [{"quantity": "standard potential against the hydrogen electrode, in V, with no outer waters", "methods_and_checks": ["Single points in def2-TZVPD and SMD water, with any CCSD(T) in a local approximation (DLPNO) and near its basis limit, on B3LYP-D4's structures and vibrations of the lowest forms that a learned potential proposed, at 25 °C. Each species' form was chosen by ωB97M-V, allowing for outer waters, and so needn't be its lowest without them, or in another method. Against 76 potentials that were measured, or follow from measured constants, ωB97M-V's values with no outer waters were 0.47 V off on average (83% of their mean size), with a mean error of +0.43. The other methods' average misses were: PBE0-D3(BJ) 0.36, r²SCAN-D4 0.27, LC-ωPBE-D3(BJ) 0.44, CCSD(T) 0.29 (on 12). Between like-charged cases that differ only in the ion or the ligand, the 104 changes were off by 29% of their measured mean size, and 99% of the 83 of 0.2 V or more had the right sign. Within one oxidation state, the 46 changes were off by 18% of their measured mean size, and 100% of the 35 of 0.2 V or more had the right sign. The check of ωB97M-V, whose marks were 0.3 V, 50% and 85%, was missed."], "members": [{"member": "V", "note": "[VF₅(H₂O)] + e⁻ ⇌ [VF₅(H₂O)]⁻.", "ωB97M-V": 2.61, "PBE0-D3(BJ)": 2.2, "r²SCAN-D4": 1.43, "LC-ωPBE-D3(BJ)": 2.43}, {"member": "Mo", "note": "[MoF₅(H₂O)] + e⁻ ⇌ [MoF₅(H₂O)]⁻.", "ωB97M-V": 1.19, "PBE0-D3(BJ)": 0.87, "r²SCAN-D4": 0.52, "LC-ωPBE-D3(BJ)": 1.07}, {"member": "W", "note": "[WF₅(H₂O)] + e⁻ ⇌ [WF₅(H₂O)]⁻. Its record lists a doubt.", "ωB97M-V": 0.05, "PBE0-D3(BJ)": -0.19, "r²SCAN-D4": -0.43, "LC-ωPBE-D3(BJ)": -0.07}], "agreement": {"margin": 0.05, "all methods": {"on_each_member's_sign": {"agree": 2, "disagree": 0, "too_close_to_tell": 1}, "on_each_pair's_order": {"agree": 3, "disagree": 0}}, "PBE0-D3(BJ) against ωB97M-V": {"on_each_member's_sign": {"agree": 2, "disagree": 0, "too_close_to_tell": 1}, "on_each_pair's_order": {"agree": 3, "disagree": 0}, "mean_difference": -0.323, "mean_absolute_difference_as_percent_of_the_mean_size": 25.2, "mean_absolute_difference_in_changes_between_members_as_percent_of_their_mean_size": 6.6}, "r²SCAN-D4 against ωB97M-V": {"on_each_member's_sign": {"agree": 2, "disagree": 0, "too_close_to_tell": 1}, "on_each_pair's_order": {"agree": 3, "disagree": 0}, "mean_difference": -0.777, "mean_absolute_difference_as_percent_of_the_mean_size": 60.5, "mean_absolute_difference_in_changes_between_members_as_percent_of_their_mean_size": 27.3}, "LC-ωPBE-D3(BJ) against ωB97M-V": {"on_each_member's_sign": {"agree": 2, "disagree": 0, "too_close_to_tell": 1}, "on_each_pair's_order": {"agree": 3, "disagree": 0}, "mean_difference": -0.14, "mean_absolute_difference_as_percent_of_the_mean_size": 10.9, "mean_absolute_difference_in_changes_between_members_as_percent_of_their_mean_size": 2.3}}}, {"quantity": "standard potential against the hydrogen electrode, in V, with 12 outer waters", "methods_and_checks": ["Single points in def2-TZVPD and SMD water, with any CCSD(T) in a local approximation (DLPNO) and near its basis limit, on B3LYP-D4's structures and vibrations of the lowest forms that a learned potential proposed, at 25 °C. Any CCSD(T) has ωB97M-V's outer waters. All methods share their arrangements, which scatter by about 6 kJ/mol a solute, so small differences between members may be chance. Against 76 potentials that were measured, or follow from measured constants, ωB97M-V's values with 12 outer waters were 0.20 V off on average (34% of their mean size), with a mean error of +0.12. The other methods' average misses were: PBE0-D3(BJ) 0.19, r²SCAN-D4 0.31, CCSD(T) 0.08 (on 12). Between like-charged cases that differ only in the ion or the ligand, the 104 changes were off by 35% of their measured mean size, and 96% of the 83 of 0.2 V or more had the right sign. Within one oxidation state, the 46 changes were off by 14% of their measured mean size, and 100% of the 35 of 0.2 V or more had the right sign. The check of ωB97M-V, whose marks were 0.3 V, 50% and 85%, was passed."], "members": [{"member": "Mo", "note": "[MoF₅(H₂O)] + e⁻ ⇌ [MoF₅(H₂O)]⁻.", "ωB97M-V": 1.12, "PBE0-D3(BJ)": 0.97, "r²SCAN-D4": 0.53}, {"member": "W", "note": "[WF₅(H₂O)] + e⁻ ⇌ [WF₅(H₂O)]⁻. Its record lists a doubt.", "ωB97M-V": -0.01, "PBE0-D3(BJ)": -0.15, "r²SCAN-D4": -0.42}], "agreement": {"margin": 0.05, "all methods": {"on_each_member's_sign": {"agree": 1, "disagree": 0, "too_close_to_tell": 1}, "on_each_pair's_order": {"agree": 1, "disagree": 0}}, "PBE0-D3(BJ) against ωB97M-V": {"on_each_member's_sign": {"agree": 1, "disagree": 0, "too_close_to_tell": 1}, "on_each_pair's_order": {"agree": 1, "disagree": 0}, "mean_difference": -0.145, "mean_absolute_difference_as_percent_of_the_mean_size": 25.7, "mean_absolute_difference_in_changes_between_members_as_percent_of_their_mean_size": 0.9}, "r²SCAN-D4 against ωB97M-V": {"on_each_member's_sign": {"agree": 1, "disagree": 0, "too_close_to_tell": 1}, "on_each_pair's_order": {"agree": 1, "disagree": 0}, "mean_difference": -0.5, "mean_absolute_difference_as_percent_of_the_mean_size": 88.5, "mean_absolute_difference_in_changes_between_members_as_percent_of_their_mean_size": 15.9}}}]}